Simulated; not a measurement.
{"formula": "Nb2PdGa", "space_group": "P4/mmm", "property": "relaxed structure and formation energy", "method": {"name": "r²SCAN", "program": "dft", "known_error": "On alloys and other crystals with few anions or none in our tests, it missed measured formation enthalpies by 0.05 eV per atom and volumes by 1.5% on average. Its competing phases and elements may have used any of our builds. Put on one zero, their energies agreed within 0.13 meV per atom in nine of ten, but about one magnetic run in fifty ended in another state."}, "notes": ["A learned potential took the relaxation's first steps, and DFT finished it. No distortion of lower symmetry was looked for, except any that an order of spins or orbitals brings, so the crystal may be unstable against one.", "The hull is built from a list of measured and predicted phases of these elements, in the same method. Most of those were relaxed by a learned potential and then loosely by DFT, which in a few left the potential's cell as it was.", "In our tests the cohesive energies of 22 transition metals missed by 0.4 eV per atom on average, and a compound carries its elements' errors in proportion.", "The states at the Fermi level are averaged over about 0.1 eV.", "The formation energy is relative to bcc Nb, fcc Pd (ferromagnetic in r²SCAN, unlike the real metal; the moments lower that metal by about 10 meV per Pd atom) and α-Ga.", "Our list of phases has no other structure of this formula, so none was compared."], "values": {"formation_energy_eV_per_atom": -0.352, "energy_above_hull_meV_per_atom": 93, "cohesive_energy_eV_per_atom": 5.3, "band_gap_eV": 0.0, "states_at_fermi_level_per_eV_per_atom": 0.62, "unenhanced_sommerfeld_coefficient_mJ_per_K2_per_mol_of_atoms": 1.46, "density_g_per_cm3": 9.29, "volume_Å3_per_atom": 16.17, "magnetic_order": "none", "dimensions_of_bonding": 3, "is_polar": false, "nearest_neighbours_Å": {"Nb–Nb": 2.72, "Pd–Ga": 2.72}, "neighbours": {"Nb": "4 Nb at 2.72 Å, 4 Pd at 2.91 Å and 4 Ga at 2.91 Å [cuboctahedron]", "Pd": "4 Ga at 2.72 Å and 8 Nb at 2.91 Å [cuboctahedron]", "Ga": "4 Pd at 2.72 Å and 8 Nb at 2.91 Å [cuboctahedron]"}, "shortest_distances_of_other_pairs_Å": {"Pd–Pd": 3.85, "Ga–Ga": 3.85}, "lowest_mixture_of_other_formulas": [{"formula": "Nb3Ga2", "space_group": "P4/mbm", "share_of_atoms": 0.625, "formation_energy_eV_per_atom": -0.449, "structure_is_from": "the Materials Project"}, {"formula": "NbPd2", "space_group": "Immm", "share_of_atoms": 0.375, "formation_energy_eV_per_atom": -0.436, "structure_is_from": "the Materials Project"}], "energy_above_that_mixture_meV_per_atom": 93}, "structure": {"cell": {"a": 3.852, "c": 4.358}, "sites": [["Nb", "2e", 0, 0.5, 0.5], ["Pd", "1a", 0, 0, 0], ["Ga", "1c", 0.5, 0.5, 0]], "relaxed_in": "r²SCAN", "before_relaxation": {"source": "a calculated one from the Alexandria database", "space_group": "P4/mmm", "cell": {"a": 3.875, "c": 4.408}, "sites": [["Nb", "2e", 0, 0.5, 0.5], ["Pd", "1a", 0, 0, 0], ["Ga", "1c", 0.5, 0.5, 0]]}}, "notes_on_the_results": {"notes": ["No lower state came from starting with parallel or opposed spins."]}, "run_times": {"relaxation_and_ground_state": ["The learned potential PET-MAD, first guess at the structure, which DFT may not use (4 atoms): 14 s on 4 vCPUs (AMD EPYC).", "r²SCAN single point, 12 runs: from 7 s (4 atoms, 128 k-points, spin-polarised) to 39 s (8 atoms, 250 k-points, spin-polarised, light settings) on 4 vCPUs, summing to 2.9 min.", "r²SCAN relaxation (4 atoms, 588 k-points, 6 steps): 16 s on 4 vCPUs (Intel Xeon).", "r²SCAN relaxation (4 atoms, 3,168 k-points, 5 steps): 9 s on 16 vCPUs (AMD EPYC).", "r²SCAN single point with band energies (4 atoms, 686 k-points, bands at 292 k-points): 15 s on 4 vCPUs (Intel Xeon).", "Together these used 17 vCPU-minutes."]}}